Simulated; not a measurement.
{"formula": "Sm", "space_group": "R-3m", "property": "sound speeds, the Debye temperature, and rough estimates of the thermal conductivity", "method": {"name": "Christoffel's equation for sound, starting from the crystal as relaxed in BEEF-vdW", "program": "VASP 6.6.1", "run_in": "BEEF-vdW", "by_quantity": ["Debye temperature, longitudinal speed of sound, transverse speed of sound: BEEF-vdW, from the elastic constants"], "in_general": "The elastic constants, from strained cells in the ground state's own method, give the speeds and the Debye temperature. Cahill's model gives the conductivity of a glass, and Slack's formula a rough one for the crystal, with no scattering calculated and the anharmonicity guessed from Poisson's ratio. In our test on 51 measured crystals, with r²SCAN's elastic constants, Slack's was typically off by a factor of 2.6, either way. The ground state's own program gives the stresses. Our own scripts fit the elastic constants to them, and apply the published formulas.", "caveats": ["Our PAW files hold the 4f electrons of Sm in the core, as those of a trivalent ion, so its 4f moments and levels are left out unless a method treats that shell by name."]}, "values": {"longitudinal_sound_speed_of_a_polycrystal_in_km/s": 3.06, "shear_sound_speed_of_a_polycrystal_in_km/s": 1.77, "Debye_mean_of_the_sound_speeds_in_km/s": 1.96, "highest_sound_speed_in_any_direction_in_km/s": 3.26, "lowest_sound_speed_in_any_direction_in_km/s": 1.57, "acoustic_impedance_of_a_polycrystal_in_MRayl": 22.5, "Debye_temperature_from_the_elastic_constants_in_K": 180, "least_lattice_thermal_conductivity_at_300_K_by_Cahill's_model_in_W/(m_K)": 0.34, "lattice_thermal_conductivity_at_300_K_by_Slack's_formula_in_W/(m_K)": null}, "structure": {"cell": {"a": 3.661, "c": 26.408}, "sites": [["Sm", "3a", 0, 0, 0], ["Sm", "6c", 0, 0, 0.2224]], "relaxed_in": "BEEF-vdW", "starting_structure": "a measured one from the Crystallography Open Database"}, "notes_on_the_results": {"notes": ["Sound, from the elastic constants by VASP's BEEF-vdW: in a polycrystal 3.06 km/s lengthwise and 1.77 in shear, from a bulk modulus of 38.3 GPa, a shear modulus of 22.9 GPa and a density of 7.33 g/cm³. Its acoustic impedance is 22.5 MRayl.", "The three waves' speeds in km/s are 3.12, 1.87 and 1.57 along a; 3.26, 1.65 and 1.65 along c. Over all directions they range from 1.57 to 3.26.", "Debye temperature: 180 K, from a mean speed of 1.96 km/s, which is over the single crystal's directions and weights the slowest waves most.", "Cahill's model gives 0.34 W/(m K) at 300 K for the conductivity that its lattice would have as a glass, which is roughly the least that it could have.", "In BEEF-vdW it is a metal, whose electrons carry and scatter heat, so Slack's estimate is left out."]}, "run_times": {"this_calculation": ["The learned potential PET-OMat, finite-difference Hessian to precondition DFT's relaxation, 4 runs (3 atoms): 10 to 12 s each on 4 vCPUs (Intel Xeon), summing to 43 s.", "VASP, BEEF-vdW relaxation in a fixed cell for the elastic constants, 4 runs (3 atoms, 20×20×20 k-mesh): from 15 min (2 steps) to 25 min (3 steps) on 16 vCPUs, summing to 84 min.", "Together these used 22 vCPU-hours."]}}